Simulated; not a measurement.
{"reaction": "Rh(hfac)(cod) + H2 → RhH(cod) + Hhfac", "what": "Exchange of hfac in (1,5-cyclooctadiene)(hexafluoroacetylacetonato)rhodium with H2, in the gas", "ligands": {"hfac": "hexafluoroacetylacetonato", "cod": "1,5-cyclooctadiene"}, "about": "Each species is calculated as one uncharged molecule in vacuum, in its lowest form found, whatever its form in a real solid, liquid or vapour. Molecules are chosen to fill series, and some have never been made.", "series": ["Exchange of X in Rh(cod)X with H2, in the gas"], "method": {"program": "The DFT code, in Gaussian basis sets, with all electrons and scalar relativity (X2C).", "structures": "Shapes, conformers and spins were searched with the learned potential OrbMol-v2. The lowest few of each spin were then relaxed in PBE0-D3(BJ), which also gave the harmonic vibrations. That used x2c-TZVPPall on C and H, and the energies' basis on other atoms.", "energies": "Single points on those structures, each with a search for lower electronic states, in x2c-TZVPPall (quadruple zeta from K on) with added diffuse functions, and with no counterpoise correction. Open shells are unrestricted, and so is a singlet where that lowers it. Each species has the spin that is lowest in ωB97M-V, which is the main method. ωB97M(2) is a double hybrid. Its second-order term can fail badly for a partly filled d shell, above all in the first row.", "thermal_terms": "An ideal gas at 1 bar, of rigid rotors with PBE0-D3(BJ)'s unscaled harmonic vibrations. The entropy of modes under about 100 cm⁻¹ is damped by Grimme's formula. Only one conformer counts, so entropies and free energies of floppy molecules are rough. All the methods share these terms, and the spin–orbit shift.", "charges_and_bond_orders": "Intrinsic charges and spin populations come from the DFT code's own form of intrinsic atomic orbitals, and bond orders are Wiberg–Mayer indices in similar orbitals.", "spin_orbit_coupling": "Its shift is that of self-consistent two-component PBE0, in a triple-zeta basis with spin–orbit core potentials on heavy atoms. A light degenerate radical has its first-order lowering instead, and a free F, Cl or Br atom has its hydride's shift plus that lowering (an atom's from the DFT code's built-in PBE atom)."}, "check_against_measurements": "This reaction counts as unchecked, as the check had too few cases like it. On 30 measured exchange enthalpies (nearly all the mean, per ligand, of replacing all of a centre's halides, methyls or hydrides with HF or water), ωB97M-V is off by a mean of 5 kJ/mol (11%), and passes the marks that were set beforehand.", "check_of_the_search": "Of 139 random reactions that were searched again, with 2.5 times the effort and other random starts, 0 of 263 species and 2 of 32 saddles came out over 4 kJ/mol lower. The largest fall in a barrier was 41 kJ/mol (13%). The reaction enthalpies moved by a mean of 0.1 kJ/mol (0.04%). That leaves out 1 whose repeat hadn't ended.", "products_less_reactants": {"enthalpy_at_298_K_kJ_per_mol": {"ωB97M-V": 201.8, "PBE0-D3(BJ)": 192.2, "r²SCAN-D4": 210.7, "ωB97M(2)": 217.7}, "agreement": "The 4 values agree on its sign. They span 26 kJ/mol, or 13% of ωB97M-V's.", "its_parts_kJ_per_mol": {"ωB97M-V electronic energy": 192.7, "spin–orbit shift": -0.1, "PBE0-D3(BJ) zero-point energy": 16.8, "heating to 298 K": -7.6}, "PBE0-D3(BJ)_entropy_at_298_K_J_per_mol_K": 89, "ωB97M-V_Gibbs_energy_at_1_bar_kJ_per_mol": {"298 K": 175, "500 K": 156, "700 K": 137}, "D3(BJ)_dispersion's_part_of_PBE0's_value_kJ_per_mol": 14.5}, "barrier": {"path": "One step, in the reactant's spin, in which one molecule of the co-reactant binds to the centre, and passes a hydrogen to the leaving ligand's donor atom. No other mechanism was searched, and one may be faster. Oxidative addition followed by reductive elimination, a common path on a centre with d electrons to spare, wasn't searched.", "search": "It's the lowest found in 24 tries with the learned potential OrbMol-v2, refined in PBE0-D3(BJ). Only the potential's own saddle, which lies close by, was followed downhill to both sides.", "check_against_measurements": "This kind of step is unchecked, as the check had no such case. A check on 9 measured activation energies (of β-hydride elimination from alkyls of B, Al and Ga, and of the decay of SiH4, Si2H6 and GeH4) missed its marks, as only 5 gave a saddle in PBE0. With ωB97M-V added for such saddles, 9 of the same cases give one, and ωB97M-V is off by a mean of 10 kJ/mol (6.3%), and most on Si2H6, whose saddle lies under its products. Its changes between like molecules are 83% off, and too few are clear for a verdict.", "notes": ["In enthalpy the saddle lies below the separate products, so parting those takes more than this barrier."], "from_the_separate_reactants_to_the_saddle_without_tunnelling": {"enthalpy_at_298_K_kJ_per_mol": {"ωB97M-V": 111.8, "PBE0-D3(BJ)": 94.2, "r²SCAN-D4": 98.0, "ωB97M(2)": 116.1}, "agreement": "The 4 values agree on its sign. They span 22 kJ/mol, or 20% of ωB97M-V's.", "its_parts_kJ_per_mol": {"ωB97M-V electronic energy": 110.4, "spin–orbit shift": 0.1, "PBE0-D3(BJ) zero-point energy": 7.6, "heating to 298 K": -6.3}, "PBE0-D3(BJ)_entropy_at_298_K_J_per_mol_K": -105, "ωB97M-V_Gibbs_energy_at_1_bar_kJ_per_mol": {"298 K": 143, "500 K": 166, "700 K": 191}, "D3(BJ)_dispersion's_part_of_PBE0's_value_kJ_per_mol": -5.7}, "saddle_in_PBE0-D3(BJ)": {"imaginary_wavenumber_cm⁻¹": 928, "breaking": [{"bond": "H–H", "length_Å": 1.059, "order": 0.36}, {"bond": "Rh–O", "length_Å": 3.061, "order": 0.06}], "forming": [{"bond": "O–H", "length_Å": 1.212, "order": 0.4}, {"bond": "Rh–H", "length_Å": 1.659, "order": 0.4}], "moving_hydrogen's_intrinsic_charge_e": 0.25, "centre's_intrinsic_charge_e": 0.51, "atoms_Å": "Rh 0.000 0.000 0.000; F -4.540 2.911 -1.843; C -3.264 3.080 -2.181; F -3.076 4.377 -2.426; F -3.045 2.416 -3.319; C -2.335 2.530 -1.085; O -2.637 1.340 -0.787; C -1.361 3.376 -0.590; C -0.336 3.053 0.311; C 0.504 4.220 0.872; F 0.523 4.174 2.202; F 1.765 4.113 0.438; F 0.052 5.420 0.509; O 0.052 1.950 0.724; H -1.405 4.401 -0.923; C 1.639 -0.303 -2.479; C 0.955 -1.666 -2.346; C -0.099 -1.674 -1.259; C 0.140 -2.081 0.061; C 1.472 -2.486 0.628; C 2.621 -1.569 0.193; C 2.178 -0.136 0.031; C 1.770 0.419 -1.167; H 2.622 -0.409 -2.955; H 1.047 0.329 -3.144; H 1.688 -2.450 -2.151; H 0.487 -1.924 -3.298; H -1.124 -1.742 -1.612; H -0.713 -2.451 0.625; H 1.386 -2.454 1.717; H 1.697 -3.529 0.373; H 3.416 -1.612 0.940; H 3.063 -1.922 -0.739; H 2.455 0.551 0.825; H 1.782 1.504 -1.237; H -1.590 -0.232 0.412; H -1.911 0.594 -0.168"}}, "rates": {"method": "Transition-state theory for this one path, with no tunnelling or recrossing, for a free precursor molecule in 100 Pa of the co-reactant. It's capped where the step or its reverse would outrun the collisions of hard spheres 5 Å across. Oxidative addition followed by reductive elimination, a common path on a centre with d electrons to spare, wasn't searched. It's the forward rate alone, in the high-pressure limit, so a small molecule at a reactor's pressure can be far slower, and a surface far faster. The rates aren't checked against measurements, and an error of 10 kJ/mol changes one 8-fold at 300 °C. The methods share their entropies, whose error can be tenfold too, and isn't in the spread.", "200 °C": {"log10_of_the_rate_per_s": {"ωB97M-V": -10.9, "PBE0-D3(BJ)": -9.9, "r²SCAN-D4": -11.9, "ωB97M(2)": -12.7}, "spread_across_methods_in_powers_of_ten": 2.8, "in_ωB97M-V": {"set_by": "the products' parting", "ΔH_kJ_per_mol": 197, "log10_of_the_prefactor_of_exp(−ΔH/RT)_per_s": 10.9}}, "300 °C": {"log10_of_the_rate_per_s": {"ωB97M-V": -7.1, "PBE0-D3(BJ)": -6.2, "r²SCAN-D4": -7.9, "ωB97M(2)": -8.5}, "spread_across_methods_in_powers_of_ten": 2.3, "in_ωB97M-V": {"set_by": "the products' parting", "ΔH_kJ_per_mol": 195, "log10_of_the_prefactor_of_exp(−ΔH/RT)_per_s": 10.8}}, "400 °C": {"log10_of_the_rate_per_s": {"ωB97M-V": -4.4, "PBE0-D3(BJ)": -3.6, "r²SCAN-D4": -5.0, "ωB97M(2)": -5.6}, "spread_across_methods_in_powers_of_ten": 2.0, "in_ωB97M-V": {"set_by": "the saddle", "ΔH_kJ_per_mol": 108, "log10_of_the_prefactor_of_exp(−ΔH/RT)_per_s": 4.0}}}, "species": [{"species": "Rh(hfac)(cod)", "name": "(1,5-cyclooctadiene)(hexafluoroacetylacetonato)rhodium", "formula": "C13H13F6O2Rh", "spin": "singlet", "spins_tried": ["singlet", "triplet"], "starts_relaxed": {"by the learned potential": 54, "by DFT, until clearly higher": 4}, "in_PBE0-D3(BJ)": {"bonds_to_the_centre": [{"ligand": "hfac", "count": 1, "binds": "by 2 of its 2 possible donor atoms", "distances_Å": {"Rh–O": [2.054, 2.055]}, "sum_of_those_bonds'_orders": 0.63, "ligand's_intrinsic_charge_e": -0.59}, {"ligand": "cod", "count": 1, "binds": "by 4 of its 4 possible donor atoms", "distances_Å": {"Rh–C": [2.093, 2.093, 2.107, 2.107]}, "sum_of_those_bonds'_orders": 2.05, "ligand's_intrinsic_charge_e": -0.05}], "angles_degrees": {"O–Rh–O": [90], "O–Rh–cod": [135]}, "centre's_charge_e": {"intrinsic": 0.65, "Bader": 0.67}, "dipole_moment_D": 3.61, "highest_filled_level_eV": -6.47, "orbital_gap_eV": 4.02, "zero_point_energy_kJ_per_mol": 660.6, "entropy_at_298_K_J_per_mol_K": 608, "strongest_harmonic_infrared_bands_[cm⁻¹,km/mol]": [[1195, 469], [1222, 167], [1236, 493], [1283, 408], [1686, 387]], "atoms_Å": "Rh 0.000 0.000 0.000; F -4.608 0.934 0.255; C -3.905 1.794 -0.484; F -4.401 3.014 -0.271; F -4.103 1.492 -1.768; C -2.411 1.687 -0.140; O -1.951 0.542 -0.350; C -1.762 2.818 0.346; C -0.415 2.833 0.695; C 0.189 4.147 1.217; F 0.675 3.971 2.447; F 1.192 4.535 0.429; F -0.698 5.142 1.269; O 0.422 1.903 0.650; H -2.330 3.726 0.457; C 2.219 -1.110 -1.621; C 1.136 -2.180 -1.775; C -0.188 -1.720 -1.203; C -0.616 -1.998 0.098; C 0.180 -2.728 1.146; C 1.630 -2.243 1.228; C 1.746 -0.771 0.894; C 2.039 -0.278 -0.380; H 3.219 -1.561 -1.640; H 2.176 -0.433 -2.478; H 1.439 -3.111 -1.294; H 1.006 -2.416 -2.832; H -0.960 -1.479 -1.928; H -1.687 -1.962 0.278; H -0.309 -2.555 2.108; H 0.140 -3.811 0.975; H 2.014 -2.413 2.235; H 2.270 -2.820 0.560; H 1.954 -0.110 1.731; H 2.463 0.721 -0.432"}}, {"species": "H2", "name": "hydrogen", "formula": "H2", "smiles": "[H][H]", "spin": "singlet"}, {"species": "RhH(cod)", "name": "(1,5-cyclooctadiene)hydridorhodium", "formula": "C8H13Rh", "spin": "singlet", "spins_tried": ["singlet", "triplet"], "starts_relaxed": {"by the learned potential": 46, "by DFT, until clearly higher": 3}, "in_PBE0-D3(BJ)": {"bonds_to_the_centre": [{"ligand": "H", "count": 1, "distances_Å": {"Rh–H": 1.595}, "bond_order": 0.71, "relaxed_force_constant_N_per_m": 213, "ligand's_intrinsic_charge_e": -0.27}, {"ligand": "cod", "count": 1, "binds": "by 4 of its 4 possible donor atoms", "distances_Å": {"Rh–C": [2.041, 2.046, 2.176, 2.211]}, "sum_of_those_bonds'_orders": 2.0, "ligand's_intrinsic_charge_e": -0.14}], "angles_degrees": {"H–Rh–cod": [134]}, "centre's_charge_e": {"intrinsic": 0.41, "Bader": 0.33}, "dipole_moment_D": 2.06, "highest_filled_level_eV": -5.74, "orbital_gap_eV": 4.31, "zero_point_energy_kJ_per_mol": 498.9, "entropy_at_298_K_J_per_mol_K": 381, "strongest_harmonic_infrared_bands_[cm⁻¹,km/mol]": [[1959, 346], [3011, 42], [3020, 39], [3070, 53], [3101, 34]], "atoms_Å": "Rh 0.000 0.000 0.000; H -0.154 -1.515 -0.474; C 1.824 0.113 2.304; C 1.391 1.584 2.217; C 0.240 1.797 1.267; C 0.396 2.139 -0.062; C 1.714 2.304 -0.773; C 2.707 1.165 -0.500; C 2.021 -0.168 -0.271; C 1.648 -0.645 1.017; H 2.864 0.045 2.652; H 1.221 -0.392 3.063; H 2.232 2.210 1.912; H 1.106 1.931 3.213; H -0.737 1.959 1.717; H -0.465 2.572 -0.571; H 1.506 2.340 -1.844; H 2.171 3.269 -0.520; H 3.337 1.403 0.361; H 3.385 1.079 -1.351; H 2.224 -0.923 -1.024; H 1.611 -1.724 1.145"}}, {"species": "Hhfac", "name": "hexafluoroacetylacetone (enol)", "formula": "C5H2F6O2", "smiles": "O=C(/C=C(\\O)C(F)(F)F)C(F)(F)F", "spin": "singlet"}], "run_times": ["search over shapes, conformers and spins, with the learned potential OrbMol-v2, 4 runs (2 to 35 atoms): 10 to 435 s each on 4 vCPUs (AMD EPYC, Intel Xeon).", "PBE0-D3(BJ) relaxations and vibrations, in the DFT code (35 atoms): 1,273 s on 16 vCPUs (AMD EPYC).", "single points in four functionals, with PBE0's charges and bond orders, in the DFT code, 2 runs (35 to 37 atoms): 468 to 751 s each on 16 vCPUs (AMD EPYC).", "PBE0-D3(BJ) relaxations and vibrations, in the DFT code (2 atoms): 3 s on 4 vCPUs (AMD EPYC).", "single points in four functionals, with PBE0's charges and bond orders, in the DFT code (2 atoms): 10 s on 4 vCPUs (AMD EPYC).", "PBE0-D3(BJ) relaxations and vibrations, in the DFT code, 2 runs (15 to 22 atoms): 81 to 546 s each on 8 vCPUs (AMD EPYC).", "single points in four functionals, with PBE0's charges and bond orders, in the DFT code, 2 runs (15 to 22 atoms): 58 to 552 s each on 8 vCPUs (AMD EPYC).", "PBE0 single points without and with spin–orbit coupling, in the DFT code, 2 runs (35 to 37 atoms): 55 to 62 s each on 16 vCPUs (AMD EPYC).", "PBE0 single points without and with spin–orbit coupling, in the DFT code (2 atoms): 3 s on 4 vCPUs (AMD EPYC).", "PBE0 single points without and with spin–orbit coupling, in the DFT code, 2 runs (15 to 22 atoms): 8 to 22 s each on 8 vCPUs (AMD EPYC).", "search for the saddle point, with the learned potential OrbMol-v2 (37 atoms): 1,079 s on 4 vCPUs (AMD EPYC).", "PBE0-D3(BJ) saddle search and vibrations, in the DFT code (37 atoms): 604 s on 16 vCPUs (AMD EPYC)."]}